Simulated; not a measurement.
{"formula": "Sc3Mn3Al7Si5", "space_group": "P6_3/mmc", "property": "Bader charges", "method": {"name": "r²SCAN, with Bader's analysis of the density", "program": "our DFT code", "known_error": "In our tests on over 100 crystals, our DFT code's and VASP's mean charges of an element differed by 0.01 e in the median, and by about 0.3 e at most, in perchlorates, where our DFT code's match a calculation with all the electrons."}, "notes": ["Sites are numbered by element in the order of the structure's list, and are given only where an element's atoms differ by 0.05 e or more.", "A Bader charge is not an oxidation state: in a salt it's usually smaller, and in an alloy it also counts how the atoms share the space.", "Our own script averages the atoms' charges, and gives any maximum of the density on a bond between two like atoms of a non-metal or metalloid to those atoms.", "Electrons between the atoms, as in an electride, count as an atom's unless the density has a maximum there."], "caution": "The crystal's structure or ground state is in some doubt; see the notes after the results.", "structure": {"cell": {"a": 8.278, "c": 8.902}, "sites": [["Sc", "6h", 0.2005, 0.401, 0.25], ["Mn", "6g", 0.5, 0, 0], ["Al", "2b", 0, 0, 0.25], ["Al", "12k", 0.1643, 0.3286, 0.58], ["Si", "4f", "1/3", "2/3", 0.0374], ["Si", "6h", 0.5598, 0.1196, 0.25]], "relaxed_in": "r²SCAN", "starting_structure": "a measured one from the Crystallography Open Database"}, "values": {"mean_charges_e": {"Sc": 1.48, "Mn": -1.24, "Al": 0.75, "Si": -1.19}, "charges_of_unlike_sites_e": {"Al1": -1.17, "Al2": 1.07, "Si1": -1.07, "Si2": -1.26}, "mean_basin_volumes_Å3": {"Sc": 10.7, "Mn": 16.5, "Al": 13.0, "Si": 18.3}}, "ground_state": {"method": "r²SCAN", "program": "our DFT code", "energy_above_hull_meV_per_atom": 9, "magnetic_order": "antiferromagnetic"}, "notes_on_the_results": {"notes": ["The remaining notes are on the crystal's structure and ground state.", "DFT often gives a metal weak moments that the real one lacks, so this one's may not be real."]}, "run_times": {"this_property": ["Our DFT code, r²SCAN single point with Bader charges (36 atoms, 6×6×6 k-mesh, spin-polarised): 2.3 min on 16 vCPUs (AMD EPYC)."]}}